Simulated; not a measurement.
{"series": "H on N's site in different crystals, at a charge of 0, as a scatterer of heat", "what_changes": "the host, in order of its own conductivity", "about": "These values are gathered from the members' own records, and the series may have further members that aren't given here. A pair of members is compared in the methods that have both. The methods disagree on it if two put it in opposite orders, each by more than any stated margin, and it's otherwise too close to tell if one is within that margin. Signs are counted likewise. A percentage is null where the mean size is within the margin. Agreement between methods doesn't show that they're right.", "quantities": [{"quantity": "the thermal resistivity that 1e20 defects per cm³ add at 300 K, in m K/kW", "methods_and_checks": ["Each value is from VASP's force constants in that method, our T-matrix for one defect, and phono3py's Boltzmann equation, with our own sum over the three lowest branches. HSE06 and PBEsol take part of their force constants from r²SCAN, so the three aren't independent. Scattering by free carriers is left out, and for dopants that give them the measured added resistivity is typically four times r²SCAN's. For other impurities r²SCAN's is typically off by a factor of 1.6, either way. Both missed our pass mark of 1.5. Defects nearly always lower the conductivity, so the tally of signs says little here."], "members": [{"member": "β-Si3N4", "note": "It's rough in every method, for a reason that its own record gives. It's at 2c (0.3333, 0.6667, 0.25). In r²SCAN the guest has moved 0.7 Å off the site of the N that it replaces, so it isn't a plain substitution. Our conductivity of pure β-Si3N4 is 1.5 to 2 times the measured one.", "r²SCAN": 7.74, "HSE06": 7.25, "PBEsol": 9.11}, {"member": "GaN", "note": "In r²SCAN the guest has moved 1.2 Å off the site of the N that it replaces, so it isn't a plain substitution, and is more like an interstitial beside a vacancy.", "r²SCAN": 8.45, "HSE06": 8.02, "PBEsol": 8.51}, {"member": "AlN", "note": "In r²SCAN the guest has moved 1.7 Å off the site of the N that it replaces, so it isn't a plain substitution, and is more like an interstitial beside a vacancy.", "r²SCAN": 4.76, "HSE06": 4.86, "PBEsol": 4.99}, {"member": "cubic BN", "note": "It's rough in HSE06 and PBEsol, for a reason that its own record gives. In r²SCAN the guest has moved 0.7 Å off the site of the N that it replaces, so it isn't a plain substitution.", "r²SCAN": 2.5, "HSE06": 2.27, "PBEsol": 2.64}], "agreement": {"all methods": {"on_each_member's_sign": {"agree": 4, "disagree": 0}, "on_each_pair's_order": {"agree": 5, "disagree": 1}}, "HSE06 against r²SCAN": {"on_each_member's_sign": {"agree": 4, "disagree": 0}, "on_each_pair's_order": {"agree": 6, "disagree": 0}, "mean_difference": -0.262, "mean_absolute_difference_as_percent_of_the_mean_size": 5.3, "mean_absolute_difference_in_changes_between_members_as_percent_of_their_mean_size": 9.5}, "PBEsol against r²SCAN": {"on_each_member's_sign": {"agree": 4, "disagree": 0}, "on_each_pair's_order": {"agree": 5, "disagree": 1}, "mean_difference": 0.45, "mean_absolute_difference_as_percent_of_the_mean_size": 7.7, "mean_absolute_difference_in_changes_between_members_as_percent_of_their_mean_size": 19.3}}}, {"quantity": "the fall in the conductivity, as a mean over directions, at 300 K with 1e20 defects per cm³, in per cent", "methods_and_checks": ["Each value is from VASP's force constants in that method, our T-matrix for one defect, and phono3py's Boltzmann equation, with our own sum over the three lowest branches. HSE06 and PBEsol take part of their force constants from r²SCAN, so the three aren't independent. Scattering by free carriers is left out, and for dopants that give them the measured added resistivity is typically four times r²SCAN's. For other impurities r²SCAN's is typically off by a factor of 1.6, either way. Both missed our pass mark of 1.5. Defects nearly always lower the conductivity, so the tally of signs says little here."], "members": [{"member": "β-Si3N4", "note": "It's rough in every method, for a reason that its own record gives. It's at 2c (0.3333, 0.6667, 0.25). In r²SCAN the guest has moved 0.7 Å off the site of the N that it replaces, so it isn't a plain substitution. Our conductivity of pure β-Si3N4 is 1.5 to 2 times the measured one.", "r²SCAN": 61.7, "HSE06": 60.1, "PBEsol": 60.0}, {"member": "GaN", "note": "In r²SCAN the guest has moved 1.2 Å off the site of the N that it replaces, so it isn't a plain substitution, and is more like an interstitial beside a vacancy.", "r²SCAN": 66.6, "HSE06": 65.3, "PBEsol": 65.3}, {"member": "AlN", "note": "In r²SCAN the guest has moved 1.7 Å off the site of the N that it replaces, so it isn't a plain substitution, and is more like an interstitial beside a vacancy.", "r²SCAN": 61.7, "HSE06": 61.9, "PBEsol": 60.6}, {"member": "cubic BN", "note": "It's rough in HSE06 and PBEsol, for a reason that its own record gives. In r²SCAN the guest has moved 0.7 Å off the site of the N that it replaces, so it isn't a plain substitution.", "r²SCAN": 66.4, "HSE06": 66.6, "PBEsol": 69.0}], "agreement": {"margin": 1.0, "all methods": {"on_each_member's_sign": {"agree": 4, "disagree": 0}, "on_each_pair's_order": {"agree": 4, "disagree": 0, "too_close_to_tell": 2}}, "HSE06 against r²SCAN": {"on_each_member's_sign": {"agree": 4, "disagree": 0}, "on_each_pair's_order": {"agree": 4, "disagree": 0, "too_close_to_tell": 2}, "mean_difference": -0.625, "mean_absolute_difference_as_percent_of_the_mean_size": 1.3, "mean_absolute_difference_in_changes_between_members_as_percent_of_their_mean_size": 35.6}, "PBEsol against r²SCAN": {"on_each_member's_sign": {"agree": 4, "disagree": 0}, "on_each_pair's_order": {"agree": 4, "disagree": 0, "too_close_to_tell": 2}, "mean_difference": -0.375, "mean_absolute_difference_as_percent_of_the_mean_size": 2.6, "mean_absolute_difference_in_changes_between_members_as_percent_of_their_mean_size": 67.5}}}, {"quantity": "the guest's mean stiffness against being moved alone, as a change in per cent from that of the atom that it replaces", "methods_and_checks": ["Each value is from VASP's force constants in that method, our T-matrix for one defect, and phono3py's Boltzmann equation, with our own sum over the three lowest branches. HSE06 and PBEsol take part of their force constants from r²SCAN, so the three aren't independent. Scattering by free carriers is left out, and for dopants that give them the measured added resistivity is typically four times r²SCAN's. For other impurities r²SCAN's is typically off by a factor of 1.6, either way. Both missed our pass mark of 1.5."], "members": [{"member": "β-Si3N4", "note": "It's rough in every method, for a reason that its own record gives. It's at 2c (0.3333, 0.6667, 0.25). In r²SCAN the guest has moved 0.7 Å off the site of the N that it replaces, so it isn't a plain substitution. Our conductivity of pure β-Si3N4 is 1.5 to 2 times the measured one.", "r²SCAN": -68.0, "HSE06": -68.0, "PBEsol": -70.0}, {"member": "GaN", "note": "In r²SCAN the guest has moved 1.2 Å off the site of the N that it replaces, so it isn't a plain substitution, and is more like an interstitial beside a vacancy.", "r²SCAN": -72.0, "HSE06": -73.0, "PBEsol": -72.0}, {"member": "AlN", "note": "In r²SCAN the guest has moved 1.7 Å off the site of the N that it replaces, so it isn't a plain substitution, and is more like an interstitial beside a vacancy.", "r²SCAN": -61.0, "HSE06": -61.0, "PBEsol": -62.0}, {"member": "cubic BN", "note": "It's rough in HSE06 and PBEsol, for a reason that its own record gives. In r²SCAN the guest has moved 0.7 Å off the site of the N that it replaces, so it isn't a plain substitution.", "r²SCAN": -61.0, "HSE06": -62.0, "PBEsol": -64.0}], "agreement": {"margin": 2.0, "all methods": {"on_each_member's_sign": {"agree": 4, "disagree": 0}, "on_each_pair's_order": {"agree": 4, "disagree": 0, "too_close_to_tell": 2}}, "HSE06 against r²SCAN": {"on_each_member's_sign": {"agree": 4, "disagree": 0}, "on_each_pair's_order": {"agree": 5, "disagree": 0, "too_close_to_tell": 1}, "mean_difference": -0.5, "mean_absolute_difference_as_percent_of_the_mean_size": 0.8, "mean_absolute_difference_in_changes_between_members_as_percent_of_their_mean_size": 10.0}, "PBEsol against r²SCAN": {"on_each_member's_sign": {"agree": 4, "disagree": 0}, "on_each_pair's_order": {"agree": 4, "disagree": 0, "too_close_to_tell": 2}, "mean_difference": -1.5, "mean_absolute_difference_as_percent_of_the_mean_size": 2.3, "mean_absolute_difference_in_changes_between_members_as_percent_of_their_mean_size": 25.0}}}]}